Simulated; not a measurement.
{"formula": "C3H7KN8O4", "space_group": "P-1", "property": "Bader charges", "method": {"name": "r²SCAN+rVV10, with Bader's analysis of the density", "program": "our DFT code", "known_error": "In our tests on over 100 crystals, our DFT code's and VASP's mean charges of an element differed by 0.01 e in the median, and by about 0.3 e at most, in perchlorates, where our DFT code's match a calculation with all the electrons."}, "notes": ["Sites are numbered by element in the order of the structure's list, and are given only where an element's atoms differ by 0.05 e or more.", "A Bader charge is not an oxidation state: in a salt it's usually smaller, and in an alloy it also counts how the atoms share the space.", "Our own script averages the atoms' charges, and gives any maximum of the density on a bond between two like atoms of a non-metal or metalloid to those atoms.", "The remaining notes are on the crystal's structure and ground state.", "The gap in r²SCAN+rVV10 is typically 20 to 30% too narrow, by our tests."], "structure": {"cell": {"a": 6.381, "b": 8.291, "c": 9.517, "alpha": 101.2, "beta": 108.54, "gamma": 93.87}, "sites": [["K", "2i", 0.2129, 0.1562, 0.2019], ["C", "2i", 0.1224, 0.5865, 0.3543], ["C", "2i", 0.2122, 0.8577, 0.4579], ["C", "2i", 0.2968, 0.0158, 0.5647], ["O", "2i", 0.1021, 0.4347, 0.3393], ["O", "2i", 0.2317, 0.9378, 0.9435], ["O", "2i", 0.2556, 0.3925, 0.0374], ["O", "2i", 0.4528, 0.7181, 0.1036], ["N", "2i", 0.0626, 0.6798, 0.2493], ["N", "2i", 0.1127, 0.8462, 0.3119], ["N", "2i", 0.2215, 0.7042, 0.4898], ["N", "2i", 0.3251, 0.666, 0.6302], ["N", "2i", 0.289, 0.1585, 0.5183], ["N", "2i", 0.3943, 0.0391, 0.7157], ["N", "2i", 0.3838, 0.2785, 0.6425], ["N", "2i", 0.4449, 0.2037, 0.7572], ["H", "2i", 0.037, 0.3608, 0.8638], ["H", "2i", 0.201, 0.6471, 0.6745], ["H", "2i", 0.3017, 0.9596, 0.8708], ["H", "2i", 0.3151, 0.8582, 0.9936], ["H", "2i", 0.3137, 0.5106, 0.0771], ["H", "2i", 0.3738, 0.5519, 0.6059], ["H", "2i", 0.3645, 0.3489, 0.992]], "relaxed_in": "r²SCAN+rVV10", "starting_structure": "a calculated one from the Materials Cloud three-dimensional crystals database, as copied in the data set Massive Atomic Diversity"}, "values": {"mean_charges_e": {"K": 0.88, "C": 1.38, "O": -1.11, "N": -0.56, "H": 0.56}, "charges_of_unlike_sites_e": {"C1": 1.94, "C2": 1.11, "C3": 1.08, "O1": -1.28, "O2": -1.25, "O3": -1.25, "O4": -0.67, "N1": -0.88, "N2": -0.73, "N3": -0.94, "N4": -0.7, "N5": -0.67, "N6": -0.69, "N7": -0.1, "N8": 0.26, "H1": 0.55, "H2": 0.45, "H3": 0.61, "H4": 0.62, "H5": 0.62, "H6": 0.43, "H7": 0.62}, "mean_basin_volumes_Å3": {"K": 19.6, "C": 5.6, "O": 18.6, "N": 12.4, "H": 2.5}}, "ground_state": {"method": "r²SCAN+rVV10", "program": "our DFT code", "energy_above_hull_meV_per_atom": 278, "magnetic_order": "none"}, "run_times": {"this_property": ["Our DFT code, r²SCAN+rVV10 single point with Bader charges (46 atoms, 96 k-points): 30 s on 16 vCPUs (AMD EPYC)."]}}